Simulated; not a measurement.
{"formula": "Ca2Fe2O5", "space_group": "Pnma", "property": "the elastic constants, and the bulk, shear and Young's moduli", "method": {"name": "small strains, starting from the crystal as relaxed in rVV10", "program": "VASP 6.6.1", "run_in": "rVV10", "as_run": ["VASP strained the relaxed crystal, in rVV10."], "in_general": "The cell is strained slightly along each independent direction, its atoms are relaxed, and the elastic constants are read from the stresses, in the ground state's own method and magnetic order. The moduli are Hill's means for a dense polycrystal at 0 K. They say how a perfect crystal gives at first, and nothing of when it yields or breaks. Our DFT code, VASP or ABINIT gives the forces and stresses, and our own scripts fit the constants to them. Outside our DFT code they also relax the atoms, and they correct VASP's stress for its cutoff."}, "notes": ["VASP strained the relaxed crystal, in rVV10."], "values": {"bulk_modulus_in_GPa": 124, "shear_modulus_in_GPa": 48, "Young's_modulus_in_GPa": 127}, "structure": {"cell": {"a": 5.496, "b": 14.824, "c": 5.57}, "sites": [["Ca", "8d", 0.0381, 0.1108, 0.4844], ["Fe", "4a", 0, 0, 0], ["Fe", "4c", 0.0541, 0.25, 0.9422], ["O", "4c", 0.3946, 0.25, 0.8667], ["O", "8d", 0.0302, 0.6406, 0.9195], ["O", "8d", 0.2193, 0.5202, 0.2805]], "relaxed_in": "rVV10", "starting_structure": "a measured one from the Crystallography Open Database"}, "notes_on_the_results": {"notes": ["Elastic constants in GPa (atoms relaxed under strains of about 1%, x along a and y in the plane of a and b): C₁₁ = 184, C₁₂ = 94.2, C₁₃ = 86.8, C₂₂ = 183, C₂₃ = 99.0, C₃₃ = 190, C₄₄ = 57.7, C₅₅ = 37.1, C₆₆ = 54.8.", "A polycrystal, by Hill's mean: bulk modulus 124 GPa, shear modulus 47.7 GPa, Young's modulus 127 GPa, Poisson's ratio 0.33."]}, "run_times": {"this_calculation": ["The learned potential PET-OMat, finite-difference Hessian to precondition DFT's relaxation, 7 runs (36 atoms): 12 to 15 s each on 4 vCPUs (AMD EPYC), summing to 98 s.", "VASP, rVV10 relaxation in a fixed cell for the elastic constants, 7 runs (36 atoms, 400 k-points, spin-polarised): from 2.7 h (3 steps) to 7.2 h (4 steps) on 32 vCPUs (AMD EPYC), summing to 33 h.", "Together these used 1071 vCPU-hours."]}}